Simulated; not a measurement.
{"formula": "BiCoRhO6", "space_group": "P312", "property": "magnetic moments under pressure", "method": {"name": "r²SCAN+U (U = 2.3 eV on Co), from cells of slightly less and more volume with the shape and atoms relaxed, at 0 K", "program": "dft", "known_error": "In our tests of r²SCAN on three strongly magnetic metals, the net moment's fall with pressure was within 12% of the measured one in two of them, but three times too small in YFe₂, and in 29 crystals whose d ln m/d ln V was 1 or more, another meta-GGA found no magnetic order in half, and typically differed by a factor of two in the rest."}, "notes": ["The values leave out spin–orbit coupling.", "The remaining notes are on the crystal's structure and ground state.", "The magnetic orders were compared without spin–orbit coupling, which is strong on Rh, and can change which is lowest.", "r²SCAN+U can choose the wrong magnetic order, or give one to a crystal that really has none."], "caution": "The crystal's structure or ground state is in some doubt; see the notes after the results.", "structure": {"cell": {"a": 5.031, "c": 4.634}, "sites": [["Bi", "1a", 0, 0, 0], ["Co", "1d", "1/3", "2/3", 0.5], ["Rh", "1f", "2/3", "1/3", 0.5], ["O", "6l", 0.0086, 0.372, 0.2732]], "relaxed_in": "r²SCAN+U (U = 2.3 eV on Co)", "starting_structure": "a calculated one from the Alexandria database"}, "values": {"log_moment_slope_with_log_volume": 4.7, "hydrostatic_bulk_modulus_GPa": 110}, "ground_state": {"method": "r²SCAN+U", "program": "dft", "energy_above_hull_meV_per_atom": 67, "magnetic_order": "ferromagnetic"}, "notes_on_the_results": {"notes": ["With 2% less and more volume (steps of 0.02 in ln V), and the shape and atoms relaxed, in the same magnetic order, the pressure changes by +2.26 and −2.13 GPa, which is a bulk modulus of 110 GPa. Each 1% of volume changes a by 0.16% and c by 0.68%.", "The integral of the spin density's size, which is 0.17 μB per atom, changes by −9.18% when squeezed and by +9.64% when stretched, so d ln m/d ln V is 4.70. The net moment changes by −0.141 and +0.146 μB per formula unit.", "The remaining notes are on the crystal's structure and ground state.", "The crystal comes out as a metal with its U, which suits insulators: a U favours moments, and an order of charges or orbitals that would open a gap can be missed."]}, "run_times": {"this_property": ["r²SCAN+U relaxation in a fixed cell, 5 runs (9 atoms, 1,100 k-points, spin-polarised): from 14 s (3 steps) to 48 s (4 steps) on 16 vCPUs, summing to 3.2 min."]}}